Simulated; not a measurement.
{"formula": "CoPd9Pt2", "space_group": "P4/mmm", "property": "magnetic ground state among collinear orders", "method": {"name": "r²SCAN", "program": "dft", "known_error": "On metals of V to Ni other than oxides and halides in our tests, it told rightly whether a magnet has a net moment or is an antiferromagnet in 82 of 96, made strong magnets' net moments 14% too large on average, and gave moments to 13 of 22 that have no magnetic order. Its competing phases and elements may have used any of our builds. Put on one zero, their energies agreed within 0.13 meV per atom in nine of ten, but about one magnetic run in fifty ended in another state."}, "notes": ["The moments are spins alone, and a site's is that within a sphere whose radius is about 0.4 of its atom's shortest bond.", "A label such as Pd1 counts that element's sites, in the structure's order.", "The values with spin–orbit coupling rest on a further run, with no atom moved and the spins started along c. All the others leave it out.", "Moments that are too large can reverse the polarisation's sign, as they do in iron.", "r²SCAN puts the magnetic metals Cr, Fe and Co too low in energy beside many of their compounds, so one that has been made can seem unstable, most of all where that element is among its competing phases.", "In our tests r²SCAN made most magnetic metals' net moments too large, a few by over half. A weak moment can be several times too large, and even a large one may not be real."], "caution": "Some of these results are doubtful; see the notes after them.", "values": {"magnetic_order": "ferromagnetic", "kind_of_order_is_decided_in_this_method": true, "net_moment_μB_per_formula_unit": 6.03, "magnetisation_T": 0.4, "site_moments_μB": {"Co": 2.35, "Pd1": 0.39, "Pd2": 0.39, "Pd3": 0.28, "Pd4": 0.36, "Pt": 0.38}, "spin_polarisation_at_fermi_level_percent": -52, "with_spin_orbit": {"sizes_of_spin_moments_μB": {"Co": 2.35, "Pd": {"from": 0.25, "to": 0.39}, "Pt": 0.32}, "net_spin_moment_μB_per_formula_unit": 5.67}, "without_it_on_the_same_k_points": {"sizes_of_spin_moments_μB": {"Co": 2.36, "Pd": {"from": 0.3, "to": 0.44}, "Pt": 0.42}, "net_spin_moment_μB_per_formula_unit": 6.4}, "list_of_orders": [{"order": "parallel spins", "energy_meV_per_magnetic_atom": 0}, {"order": "spins opposed in none of the Co–Co pairs at 3.88 Å and half at 11.75 Å", "energy_meV_per_magnetic_atom": 28}, {"order": "parallel spins with another filling of the orbitals", "energy_meV_per_magnetic_atom": 88}, {"order": "spins opposed in none of the Co–Co pairs at 3.88 Å and all at 11.75 Å", "energy_meV_per_magnetic_atom": 99}, {"order": "spins opposed in all of the Co–Co pairs at 3.88 Å and all at 11.75 Å", "energy_meV_per_magnetic_atom": 128}]}, "structure": {"cell": {"a": 3.884, "c": 11.751}, "sites": [["Co", "1a", 0, 0, 0], ["Pd", "1c", 0.5, 0.5, 0], ["Pd", "2e", 0, 0.5, 0.5], ["Pd", "2h", 0.5, 0.5, 0.3285], ["Pd", "4i", 0, 0.5, 0.1605], ["Pt", "2g", 0, 0, 0.3331]], "relaxed_in": "r²SCAN", "starting_structure": "a calculated one from the Alexandria database"}, "ground_state": {"method": "r²SCAN", "program": "dft", "energy_above_hull_meV_per_atom": 25}, "notes_on_the_results": {"notes": ["By their coarse meshes of k-points, the list's energies can be several meV off.", "The polarisation is averaged over about 0.1 eV, and is negative since it favours the minority spin.", "This is the lowest state found from nine collinear starts. The list's distances and energies, per Co, are from rougher runs with fewer k-points, on the structure relaxed from parallel spins. With the full k-points, and relaxed only where that promised a gain, the best other state lies 13.4 meV per Co higher. The best other state turns over less often than the simplest orders do, as with two layers up and two down, or unevenly, as with one spin in four. Against parallel spins, the lowest of the simplest lies at +39 meV per Co with the full k-points. The list leaves out further states, from +103 up."]}}